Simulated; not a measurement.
{"title": "First ligand exchange, on α-cristobalite SiO₂(101) with 4.9 single silanols per nm²: GeCl₄ binds at O–H and loses Cl as HCl, helped by one pyridine from the gas, which leaves bound to the hydrogen halide", "sort": "first ligand exchange", "process": "Steps of this sort occur in a precursor's half-cycle of atomic layer deposition. These molecules and this surface are one of many combinations that were calculated for comparison, and need not be a working process.", "equation": "O–H* + GeCl₄ + pyridine → O–GeCl₃* + pyridine·HCl", "notation": "A star marks what is bound to the surface. Energies from the gas include the helping molecule's own adsorption.", "surface": "α-cristobalite SiO₂(101) with 4.9 single silanols per nm²", "molecules": ["GeCl₄, germanium tetrachloride", "pyridine"], "series": [{"series": "on α-cristobalite SiO₂(101) with 4.9 single silanols per nm²: MCl₄ binds at O–H and loses Cl as HCl, helped by one pyridine from the gas, which leaves bound to the hydrogen halide", "what_changes": "the central atom M", "here": "Ge"}, {"series": "on α-cristobalite SiO₂(101) with 4.9 single silanols per nm²: GeCl₄ binds at O–H and loses Cl as HCl, with or without a helper, whose own adsorption counts in energies from the gas", "what_changes": "the helping molecule", "here": "one pyridine from the gas, which leaves bound to the hydrogen halide"}], "method": {"slab": "The slab was cut from the bulk crystal, with two sheets of tetrahedra. Its lowest layers are held at the bulk's places, and their cut bonds are capped with H. Its top was annealed with the learned potential PET-MAD-S 1.6, and r²SCAN+rVV10 then chose among several forms. The cell has r²SCAN+rVV10's own lattice constants. For this record DFT relaxed all but the 40 held atoms of the slab's 112 (Si₃₂H₁₆O₆₄), in a periodic cell of 12.86 by 12.86 Å at 99° (1.63 nm²) that is 25 Å high. Any DFT that went into making the slab beforehand, as for its lattice constants, was done in our DFT code, another plane-wave PAW code.", "dft": "Plane-wave PAW DFT in VASP 6.6.1, with a cutoff of 500 eV, the Γ point alone, Gaussian smearing of 0.01 eV and a dipole correction. Each gas is one molecule in a box, at the same cutoff. The PAW datasets are VASP's C_GW_new, Cl_h, Ge_d, H_GW, N_GW_new, O_GW_new and Si, whose projectors are applied in real space on slabs. Structures were converged on r²SCAN+rVV10's own forces, to 0.03 eV/Å unless a doubt says otherwise, by our optimiser, in which a learned potential only chooses the next point. Each energy is then a single point from a fresh start, with its total moment held at a whole number. Where a closed shell on a slab had orbitals that polarise easily, or a narrow gap, a start with opposed moments was tried too, and a triplet if that won, if the gap was narrow or, in r²SCAN+rVV10, if one atom had filled and empty levels close together. A molecule with a small gap was tried at other total moments. Other methods began from r²SCAN+rVV10's moments, and on a slab kept an open shell's total. The lowest state is given, and that search can miss a lower one. The values in HSE06-D3(BJ), rev-vdW-DF2 and RPBE are such single points on r²SCAN+rVV10's structures, and not those methods' own minima or saddles. RPBE has no dispersion term, so can put a state that dispersion binds, as it does a large adsorbed molecule, far too high. Short launches in RPBE start each run, seed its spins, and print the charges of r²SCAN+rVV10's orbitals, which they then hold still. Their energies and forces, of which VASP can warn, aren't used.", "search": "Paths were searched with the potential PET-MAD (PET-MAD-S 1.6, learned from r²SCAN without spin), with D3(BJ) added. From 4 choices of reacting atoms it relaxed 288 poses with the bonds half made, tried to climb from 34 of them to saddles, and drove the bonds from 20 other starts, and found 23 paths, repeats included. A second learned potential made 168 further searches for saddles and relaxed 200 poses of the adsorbed gas. 8 of the lowest paths were then tried in DFT. The record gives one that runs downhill from the gas if there is one, and otherwise the lowest, preferring those without side reactions. Each saddle has a negative curvature in DFT, and was followed down on both sides. A lower path, or another reaction altogether, may exist. Any barrier between the gas and the path's start wasn't searched for in DFT.", "clusters": "A value “on a cluster” is the slab's in HSE06-D3(BJ), plus the named method's less HSE06-D3(BJ)'s on C5H9Cl4GeNOSi, which is cut from each structure around the reacting atoms, with H on its 3 cut bonds. A gas is its own cluster. Those runs are PySCF's, all-electron and scalar-relativistic (X2C), with density fitting and no counterpoise correction. The functionals are in x2c-TZVPPall with added diffuse functions, and the VV10 and rVV10 terms are evaluated on densities that were converged without them. Whatever the cluster leaves out, such as most of a molecule's binding by dispersion, stays the hybrid's. As a test of the cut, the change from r²SCAN+rVV10 to HSE06-D3(BJ) in the barrier differs by 0.06 eV between cluster and slab, or 12% of that value. In six other cases, ωB97M-V's values on a cluster lay a mean 0.07 eV (6%) from its values on the whole slab in our DFT code, mostly binding more, and 0.19 eV (25%) for one adsorption.", "zero_point_terms": "They are harmonic, from the vibrations of 19 atoms at and around the reacting bonds, with all the others held. Each is for r²SCAN+rVV10's own states, and needn't suit a method whose value is between others. DFT's are from central differences of 0.03 Å, which soften the turning of an X–H, so that a free H₂'s or HF's reads up to about 200i cm⁻¹. "}, "known_errors": ["This sort of step missed our check against measurements. Against 4 measured apparent activation energies, of silanes with silica's OH and of water with Al–CH₃, with zero-point terms added, r²SCAN+rVV10 was off by 0.27 eV on average (31% of their mean size), and too low in 2. On the same structures the error was 0.26 eV (30%) in HSE06-D3(BJ), 0.28 eV (33%) in rev-vdW-DF2, 0.48 eV (56%) in RPBE. Of 5 differences over 0.3 eV between those cases, r²SCAN+rVV10 had the right sign in 3, and was off by 0.45 eV (55%) on average. One reference was measured in supercritical CO₂, and one is our slope through two measured rates. No barrier of a metal precursor, or on a nitride, was checked. As a rough test of energies, one molecule's ligand exchanges in r²SCAN+rVV10 released this share of a whole cycle's measured heat, which includes the film's condensation: 72% for Al₂O₃. These checks, and any counts of repeated searches, are from calculations in our DFT code, another code. On our DFT code's structures for 81 cases, VASP's barriers and energies differed from that code's by a mean 0.016 eV in r²SCAN+rVV10 (1.4% of their mean size), by 0.009 eV or less in HSE06-D3(BJ) and RPBE (under 1%), and by 0.031 eV in rev-vdW-DF2 (3%). In the 38 quickest of 64 cases that were repeated whole, r²SCAN+rVV10's values differed by a median 0.013 eV (1%). But three of those searches ended with another path or site, and had values up to fourfold, or 1.5 eV, apart.", "In 97 random steps of this kind, searched with one potential, a second search with twice the tries found a path more than 0.1 eV lower, or one with no barrier, in 16, where barriers averaged 0.9 eV. Three slower ones hadn't ended, and neither search can find a mechanism that wasn't among its routes.", "In our DFT code, a finer k-mesh moved barriers and reaction energies by under 0.01 eV on average (under 1%), and by 0.17 eV at most.", "Energies are electronic ones, extrapolated to no smearing, with no zero-point, thermal or entropy terms and no spin–orbit coupling. They hold for this slab and coverage, and the slab's size wasn't varied for this case."], "reacting_bonds": {"site_and_mechanism": "at an OH bonded to one Si, with that group's own hydrogen, with pyridine taking the proton", "bonds_to_form": ["Ge113–O105"], "bonds_to_break": ["O105–H109", "Ge113–Cl115"], "pairs_that_the_search_drew_together": ["H109–N121", "H109–Cl115"]}, "outcome": "Two saddles were found on the path. The path's largest rise is from intermediate 2 to the products apart.", "values": [{"quantity": "barrier", "definition": "The energy of saddle 1 less that of the adsorbed complex. It's the path's largest rise from a minimum to a later saddle. The path itself starts 0.19 eV above the latter, and no barrier between those two was calculated.", "eV": {"r²SCAN+rVV10": 0.5, "HSE06-D3(BJ)": 0.51, "rev-vdW-DF2": 0.49, "RPBE": 0.67, "ωB97M-V on a cluster": 0.49}, "agreement": "The slab's 3 methods with dispersion span 0.02 eV, or 4% of r²SCAN+rVV10's value.", "zero_point_term_to_add_eV": {"r²SCAN+rVV10": -0.03}}, {"quantity": "saddle's energy from the gas", "definition": "The energy of saddle 1 less that of the reactants apart. It's negative where the saddle lies below the gas's level.", "eV": {"r²SCAN+rVV10": -0.9, "HSE06-D3(BJ)": -0.96, "rev-vdW-DF2": -0.82, "RPBE": 0.8, "ωB97M-V on a cluster": -0.88}, "agreement": "The slab's 3 methods with dispersion agree on the sign, and span 0.14 eV, or 16% of r²SCAN+rVV10's value. RPBE, without dispersion, has the opposite sign to r²SCAN+rVV10.", "zero_point_term_to_add_eV": {"r²SCAN+rVV10": 0.02}}, {"quantity": "reverse barrier", "definition": "The energy of saddle 1 less that of intermediate 2. It's the largest such rise on the way back from the path's end.", "eV": {"r²SCAN+rVV10": 0.88, "HSE06-D3(BJ)": 0.88, "rev-vdW-DF2": 0.79, "RPBE": 0.72, "ωB97M-V on a cluster": 0.93}, "agreement": "The slab's 3 methods with dispersion span 0.09 eV, or 10% of r²SCAN+rVV10's value.", "zero_point_term_to_add_eV": {"r²SCAN+rVV10": -0.1}}, {"quantity": "largest rise", "definition": "Each method's own largest rise from one state to a later one, between the reactants and the products, among the states that it calculated. In r²SCAN+rVV10 it's from intermediate 2 to the products apart.", "eV": {"r²SCAN+rVV10": 1.44, "HSE06-D3(BJ)": 1.42, "rev-vdW-DF2": 1.36, "RPBE": 0.8, "ωB97M-V on a cluster": 1.48}, "agreement": "The slab's 3 methods with dispersion span 0.08 eV, or 6% of r²SCAN+rVV10's value.", "zero_point_term_to_add_eV": {"r²SCAN+rVV10": -0.18}}, {"quantity": "adsorption energy", "definition": "The energy of the adsorbed complex less that of the reactants apart. It's negative where the gas binds, before it reacts. Only places near the reacting sites were searched.", "eV": {"r²SCAN+rVV10": -1.4, "HSE06-D3(BJ)": -1.48, "rev-vdW-DF2": -1.31, "RPBE": 0.13, "ωB97M-V on a cluster": -1.37}, "agreement": "The slab's 3 methods with dispersion agree on the sign, and span 0.17 eV, or 12% of r²SCAN+rVV10's value. RPBE, without dispersion, has the opposite sign to r²SCAN+rVV10.", "zero_point_term_to_add_eV": {"r²SCAN+rVV10": 0.05}}, {"quantity": "reaction energy", "definition": "The energy of the products apart less that of the reactants apart. It's negative where the step releases energy. The surface after was relaxed from this path's end, and may not be in its lowest form.", "eV": {"r²SCAN+rVV10": -0.33, "HSE06-D3(BJ)": -0.43, "rev-vdW-DF2": -0.25, "RPBE": 0.1, "ωB97M-V on a cluster": -0.33}, "agreement": "The slab's 3 methods with dispersion agree on the sign, and span 0.18 eV, or 55% of r²SCAN+rVV10's value. RPBE, without dispersion, has the opposite sign to r²SCAN+rVV10.", "zero_point_term_to_add_eV": {"r²SCAN+rVV10": -0.06}}, {"quantity": "reaction energy to the lowest product found", "definition": "The same equation's energy, to the lowest product of a separate search over sites and conformers, which a learned potential proposed and DFT relaxed. No path to that product was calculated. This case's series take this value. Its route or site, before it relaxed: at an OH bonded to one Si, with that group's own hydrogen, with pyridine taking the proton. In it O98 is bonded to Si74 and Ge113; Ge113 is bonded to O98, Cl117, Cl115 and Cl116.", "eV": {"r²SCAN+rVV10": -0.53, "HSE06-D3(BJ)": -0.6, "rev-vdW-DF2": -0.47, "RPBE": 0.11}, "agreement": "The slab's 3 methods with dispersion agree on the sign, and span 0.13 eV, or 25% of r²SCAN+rVV10's value. RPBE, without dispersion, has the opposite sign to r²SCAN+rVV10."}, {"quantity": "reaction energy before anything leaves", "definition": "The energy of the path's end less that of the reactants apart.", "eV": {"r²SCAN+rVV10": -1.68, "HSE06-D3(BJ)": -1.78, "rev-vdW-DF2": -1.49, "RPBE": 0.12, "ωB97M-V on a cluster": -1.75}, "agreement": "The slab's 3 methods with dispersion agree on the sign, and span 0.29 eV, or 17% of r²SCAN+rVV10's value. RPBE, without dispersion, has the opposite sign to r²SCAN+rVV10.", "zero_point_term_to_add_eV": {"r²SCAN+rVV10": 0.08}}, {"quantity": "desorption energy of what leaves", "definition": "The energy of the products apart less that of the path's end. It includes the surface's relaxation afterwards, and no barrier to it was searched for.", "eV": {"r²SCAN+rVV10": 1.35, "HSE06-D3(BJ)": 1.35, "rev-vdW-DF2": 1.24, "RPBE": -0.02, "ωB97M-V on a cluster": 1.42}, "agreement": "The slab's 3 methods with dispersion agree on the sign, and span 0.11 eV, or 8% of r²SCAN+rVV10's value.", "zero_point_term_to_add_eV": {"r²SCAN+rVV10": -0.14}}], "rate_constants": {"about": "log₁₀ of rates in s⁻¹ over one saddle at one site, by harmonic transition-state theory. Each takes its method's energies, and r²SCAN+rVV10's quantum vibrations of the atoms that the zero-point terms cover, with those under 50 cm⁻¹ raised to that. The spread is that of the methods with dispersion. It isn't the whole error, since tunnelling, other paths, anharmonic motion and the other atoms' entropy are left out. None is given where a barrier is too low for the theory, or from a molecule that the method binds by under 3kT. They haven't been checked against measurements, and aren't rates of growth or etching.", "tables": [{"of": "From the adsorbed complex over saddle 1. The molecule can desorb instead, so this doesn't rank gases by how readily they react. The products lie above this saddle, so the whole step can be far slower.", "rates": [{"celsius": 100, "log10_per_second": {"r²SCAN+rVV10": 5.2, "HSE06-D3(BJ)": 5.0, "rev-vdW-DF2": 5.3, "RPBE": null, "ωB97M-V on a cluster": 5.4}, "spread_in_decades": 0.4}, {"celsius": 200, "log10_per_second": {"r²SCAN+rVV10": 6.5, "HSE06-D3(BJ)": 6.4, "rev-vdW-DF2": 6.6, "RPBE": null, "ωB97M-V on a cluster": 6.7}, "spread_in_decades": 0.3}, {"celsius": 300, "log10_per_second": {"r²SCAN+rVV10": 7.4, "HSE06-D3(BJ)": 7.3, "rev-vdW-DF2": 7.5, "RPBE": null, "ωB97M-V on a cluster": 7.5}, "spread_in_decades": 0.2}, {"celsius": 400, "log10_per_second": {"r²SCAN+rVV10": 8.0, "HSE06-D3(BJ)": 7.9, "rev-vdW-DF2": 8.1, "RPBE": null, "ωB97M-V on a cluster": 8.1}, "spread_in_decades": 0.2}]}, {"of": "Backwards from intermediate 2 over saddle 1. The molecule can desorb instead, so this doesn't rank gases by how readily they react.", "rates": [{"celsius": 100, "log10_per_second": {"r²SCAN+rVV10": 2.0, "HSE06-D3(BJ)": 1.9, "rev-vdW-DF2": 3.2, "RPBE": null, "ωB97M-V on a cluster": 1.3}, "spread_in_decades": 1.9}, {"celsius": 200, "log10_per_second": {"r²SCAN+rVV10": 4.2, "HSE06-D3(BJ)": 4.2, "rev-vdW-DF2": 5.1, "RPBE": null, "ωB97M-V on a cluster": 3.7}, "spread_in_decades": 1.4}, {"celsius": 300, "log10_per_second": {"r²SCAN+rVV10": 5.7, "HSE06-D3(BJ)": 5.6, "rev-vdW-DF2": 6.4, "RPBE": null, "ωB97M-V on a cluster": 5.2}, "spread_in_decades": 1.2}, {"celsius": 400, "log10_per_second": {"r²SCAN+rVV10": 6.7, "HSE06-D3(BJ)": 6.7, "rev-vdW-DF2": 7.3, "RPBE": null, "ωB97M-V on a cluster": 6.3}, "spread_in_decades": 1.0}]}]}, "notes": ["Where two minima follow each other on the path, the saddle between them wasn't located. They can differ in conformation or in bonding.", "HSE06-D3(BJ)'s exact exchange is on VASP's coarser grid (PRECFOCK = Fast). "], "states": {"about": "All of these are r²SCAN+rVV10's, unless a key names another method. An atom's number is its place in the cell, and a bonded neighbour is any atom within about 1.3 times the sum of the covalent radii, which at a saddle can be a mere contact. Energies count from the surface before the step, with any arriving gas far away. An imaginary wavenumber is from DFT's curvature along a direction that the optimiser's model gave, so its size is roughly a lower limit. Stiff vibrations are the harmonic ones above 1300 cm⁻¹, of the atoms around the reacting bonds alone. A slab's gap and edges are those of the whole thin slab at its k-points, surface states and underside included, so they aren't the material's own. Where a molecule has no bound empty level, its LUMO is a state of its box. The dipole is the whole cell's, and is positive where its positive end is on top. Bader's charges are from VASP's smooth valence density, in basins that critic2 found, and in tests lay up to 0.23 e from those of our DFT code (about 6% of Si's, and 10% of H's). Bader's charges are left out where their basins were doubtful, and on a slab with covalent bonds between like atoms, where their signs can mislead. Hirshfeld's are on another scale, and are usually several times smaller. ", "in_order": [{"state": "the surface before the step", "is": "a minimum", "lengths_Å": {"O105–H109": 0.96}, "stiff_vibrations_per_cm": [3772], "bonded_neighbours_Å": {"O105": "H109 0.96, Si81 1.63", "H109": "O105 0.96"}, "bader_charges_e": {"O105": -1.47, "H109": 0.68}, "hirshfeld_charges_e": {"O105": -0.28, "H109": 0.16}, "gap_eV": {"r²SCAN+rVV10": 6.71, "HSE06-D3(BJ)": 7.75}, "band_edges_from_the_vacuum_eV": {"r²SCAN+rVV10": {"highest_filled": -8.31, "lowest_empty": -1.6}, "HSE06-D3(BJ)": {"highest_filled": -9.19, "lowest_empty": -1.44}}, "dipole_e_Å": -0.1}, {"state": "the first arriving gas", "is": "a molecule of GeCl₄", "lengths_Å": {"Ge113–Cl115": 2.11}, "bonded_neighbours_Å": {"Ge113": "Cl117 2.11, Cl115 2.11, Cl116 2.12, Cl114 2.12", "Cl115": "Ge113 2.11"}, "bader_charges_e": {"Ge113": 1.94, "Cl115": -0.48}, "hirshfeld_charges_e": {"Ge113": 0.41, "Cl115": -0.1}, "homo_lumo_gap_eV": {"r²SCAN+rVV10": 5.28, "HSE06-D3(BJ)": 6.34}}, {"state": "the second arriving gas", "is": "a molecule of C₅H₅N", "bonded_neighbours_Å": {"N121": "C120 1.33, C122 1.33"}, "hirshfeld_charges_e": {"N121": -0.17}, "homo_lumo_gap_eV": {"r²SCAN+rVV10": 4.55, "HSE06-D3(BJ)": 5.77}}, {"state": "the adsorbed complex", "is": "a minimum off the path, the lowest that was found with the gas whole, which may lie at another site", "energy_eV": -1.4, "lengths_Å": {"Ge113–Cl115": 2.12, "N121–H109": 1.57, "N121–O105": 2.61}, "bonded_neighbours_Å": {"O105": "H109 1.04, Si81 1.61", "H109": "O105 1.04", "Ge113": "Cl117 2.11, Cl115 2.12, Cl116 2.12, Cl114 2.12", "Cl115": "Ge113 2.12", "N121": "C120 1.34, C122 1.34"}, "hirshfeld_charges_e": {"O105": -0.32, "H109": 0.09, "Ge113": 0.41, "Cl115": -0.04, "N121": -0.09}, "gap_eV": {"r²SCAN+rVV10": 4.09, "HSE06-D3(BJ)": 4.91}, "dipole_e_Å": 0.3}, {"state": "the path's start", "is": "a minimum", "energy_eV": -1.21, "lengths_Å": {"Ge113–O105": 3.87, "O105–H109": 1.04, "Ge113–Cl115": 2.12, "H109–N121": 1.57, "H109–Cl115": 3.56}}, {"state": "saddle 1", "is": "a saddle", "energy_eV": -0.9, "lengths_Å": {"Ge113–O105": 2.53, "O105–H109": 1.09, "Ge113–Cl115": 2.15, "H109–N121": 1.45, "H109–Cl115": 3.56}, "angles_deg": {"H109–O105–Ge113": 105, "Cl115–Ge113–O105": 77}, "bonded_neighbours_Å": {"O105": "H109 1.09, Si81 1.62", "H109": "O105 1.09", "Ge113": "Cl116 2.12, Cl115 2.15, Cl114 2.16, Cl117 2.17", "Cl115": "Ge113 2.15", "N121": "C120 1.34, C122 1.34"}, "hirshfeld_charges_e": {"O105": -0.32, "H109": 0.08, "Ge113": 0.44, "Cl115": -0.03, "N121": -0.07}, "gap_eV": {"r²SCAN+rVV10": 3.34, "HSE06-D3(BJ)": 4.16}, "dipole_e_Å": 0.2}, {"state": "intermediate 1", "is": "a minimum", "energy_eV": -1.67, "lengths_Å": {"Ge113–O105": 1.83, "O105–H109": 1.82, "Ge113–Cl115": 2.23, "H109–N121": 1.04, "H109–Cl115": 3.93}}, {"state": "intermediate 2", "is": "a minimum", "energy_eV": -1.78, "lengths_Å": {"Ge113–O105": 1.77, "O105–H109": 3.05, "Ge113–Cl115": 2.39, "H109–N121": 1.04, "H109–Cl115": 2.16}, "bonded_neighbours_Å": {"O105": "Si81 1.62, Ge113 1.77", "H109": "N121 1.04", "Ge113": "O105 1.77, Cl116 2.15, Cl117 2.18, Cl114 2.30, Cl115 2.39", "Cl115": "Ge113 2.39", "N121": "H109 1.04, C122 1.34, C120 1.34"}, "hirshfeld_charges_e": {"O105": -0.32, "H109": 0.1, "Ge113": 0.44, "Cl115": -0.21, "N121": 0.0}, "gap_eV": {"r²SCAN+rVV10": 3.75, "HSE06-D3(BJ)": 4.81}, "dipole_e_Å": 0.27}, {"state": "saddle 2", "is": "a saddle", "energy_eV": -1.66, "lengths_Å": {"Ge113–O105": 1.73, "O105–H109": 3.23, "Ge113–Cl115": 3.05, "H109–N121": 1.07, "H109–Cl115": 1.93}, "angles_deg": {"H109–O105–Ge113": 83, "Cl115–Ge113–O105": 80}, "bonded_neighbours_Å": {"O105": "Si81 1.63, Ge113 1.73", "H109": "N121 1.07", "Ge113": "O105 1.73, Cl116 2.12, Cl117 2.13, Cl114 2.20", "Cl115": "none", "N121": "H109 1.07, C122 1.34, C120 1.34"}, "hirshfeld_charges_e": {"O105": -0.31, "H109": 0.08, "Ge113": 0.48, "Cl115": -0.33, "N121": 0.0}, "gap_eV": {"r²SCAN+rVV10": 3.21, "HSE06-D3(BJ)": 4.21}, "dipole_e_Å": 0.4}, {"state": "the path's end", "is": "a minimum", "energy_eV": -1.68, "lengths_Å": {"Ge113–O105": 1.72, "O105–H109": 3.43, "Ge113–Cl115": 3.64, "H109–N121": 1.08, "H109–Cl115": 1.87}, "bonded_neighbours_Å": {"O105": "Si81 1.63, Ge113 1.72", "H109": "N121 1.08", "Ge113": "O105 1.72, Cl116 2.11, Cl117 2.11, Cl114 2.16", "Cl115": "none", "N121": "H109 1.08, C122 1.34, C120 1.34"}, "hirshfeld_charges_e": {"O105": -0.31, "H109": 0.07, "Ge113": 0.49, "Cl115": -0.35, "N121": -0.01}, "gap_eV": {"r²SCAN+rVV10": 3.03, "HSE06-D3(BJ)": 4.02}, "dipole_e_Å": 0.44}, {"state": "the surface after the step", "is": "a minimum", "lengths_Å": {"Ge113–O105": 1.74}, "bonded_neighbours_Å": {"O105": "Si81 1.64, Ge113 1.74", "Ge113": "O105 1.74, Cl116 2.11, Cl114 2.12, Cl117 2.12"}, "bader_charges_e": {"O105": -1.43, "Ge113": 2.1}, "hirshfeld_charges_e": {"O105": -0.31, "Ge113": 0.48}, "gap_eV": {"r²SCAN+rVV10": 4.72, "HSE06-D3(BJ)": 6.05}, "band_edges_from_the_vacuum_eV": {"r²SCAN+rVV10": {"highest_filled": -7.85, "lowest_empty": -3.12}, "HSE06-D3(BJ)": {"highest_filled": -8.78, "lowest_empty": -2.73}}, "dipole_e_Å": 0.14}, {"state": "the leaving gas", "is": "a molecule of C₅H₆NCl", "lengths_Å": {"H109–N121": 1.4, "H109–Cl115": 1.45}, "bonded_neighbours_Å": {"H109": "Cl115 1.45", "Cl115": "H109 1.45", "N121": "C122 1.33, C120 1.33"}, "hirshfeld_charges_e": {"H109": 0.04, "Cl115": -0.36, "N121": -0.05}, "homo_lumo_gap_eV": {"r²SCAN+rVV10": 3.56, "HSE06-D3(BJ)": 4.62}}]}, "structures": {"about": "Positions in Å of the reacting groups and the atoms that hold them, with the vacuum along +z. The slab is periodic in its plane, so two bonded atoms may be printed a cell apart. The minima and saddles are r²SCAN+rVV10's.", "the path's start": "Si81 5.05 12.22 12.75; O105 4.85 11.39 14.12; H109 5.66 11.28 14.75; Ge113 3.69 12.88 17.50; Cl114 3.16 10.90 16.96; Cl115 3.80 14.13 15.79; Cl116 5.56 12.87 18.49; Cl117 2.19 13.63 18.80; C118 9.31 10.58 17.00; C119 8.16 9.88 17.32; C120 7.00 10.14 16.61; N121 6.94 11.05 15.63; C122 8.06 11.73 15.32; C123 9.26 11.52 15.98; H124 10.24 10.39 17.53; H125 8.15 9.13 18.10; H126 6.07 9.61 16.82; H127 7.97 12.45 14.51; H128 10.14 12.09 15.68", "saddle 1": "Si81 5.14 12.25 12.85; O105 5.08 11.62 14.34; H109 6.07 11.44 14.79; Ge113 3.50 11.91 16.30; Cl114 3.22 9.85 15.72; Cl115 3.56 13.88 15.43; Cl116 5.05 11.90 17.74; Cl117 1.61 12.13 17.35; C118 9.73 10.84 16.79; C119 8.70 9.92 16.90; C120 7.53 10.14 16.20; N121 7.35 11.21 15.43; C122 8.34 12.11 15.32; C123 9.54 11.96 15.98; H124 10.66 10.69 17.32; H125 8.81 9.02 17.51; H126 6.70 9.43 16.24; H127 8.14 12.96 14.69; H128 10.32 12.70 15.85", "saddle 2": "Si81 5.16 12.28 12.79; O105 5.00 11.62 14.27; H109 7.20 13.75 15.27; Ge113 4.36 11.84 15.86; Cl114 3.43 9.86 16.05; Cl115 5.48 14.63 15.37; Cl116 5.83 11.78 17.38; Cl117 2.69 13.07 16.35; C118 10.54 12.44 16.49; C119 9.77 11.66 15.63; C120 8.58 12.16 15.16; N121 8.17 13.38 15.54; C122 8.88 14.15 16.37; C123 10.09 13.70 16.86; H124 11.48 12.07 16.86; H125 10.09 10.67 15.32; H126 7.92 11.62 14.49; H127 8.44 15.11 16.61; H128 10.67 14.34 17.52", "the path's end": "Si81 5.14 12.27 12.79; O105 5.00 11.60 14.27; H109 7.30 13.90 15.35; Ge113 4.30 11.66 15.84; Cl114 3.29 9.77 16.04; Cl115 5.76 14.97 15.42; Cl116 5.83 11.66 17.31; Cl117 2.86 13.14 16.28; C118 10.55 12.33 16.52; C119 9.73 11.61 15.66; C120 8.57 12.20 15.20; N121 8.24 13.43 15.61; C122 9.01 14.14 16.44; C123 10.19 13.61 16.92; H124 11.47 11.88 16.89; H125 9.98 10.61 15.33; H126 7.88 11.72 14.51; H127 8.62 15.12 16.70; H128 10.81 14.19 17.59"}, "run_times": ["search for the step's paths with the learned potential PET-MAD and D3(BJ) (128 atoms): 14,848 s on 16 vCPUs (AMD EPYC).", "first guesses at the step's saddles with the learned potential PET-MAD and D3(BJ) (128 atoms): 698 s on 16 vCPUs (AMD EPYC).", "searches for saddles and their ends with a learned potential, and not DFT, 3 runs (128 atoms): 44 to 264 s each on one shared H100.", "relaxations with a learned potential, and not DFT, 2 runs (115 to 128 atoms): 29 to 54 s each on one shared H100.", "checks of the proposed structures with the learned potential PET-MAD and D3(BJ), 2 runs (128 atoms): 46 to 517 s each on 8 vCPUs (AMD EPYC).", "search for the lowest product with the learned potential PET-MAD and D3(BJ) (128 atoms): 480 s on 16 vCPUs (AMD EPYC).", "single points of a molecule or a capped cluster in HSE06-D3(BJ), ωB97M-V, r²SCAN+rVV10, in a triple-zeta basis, in PySCF, 5 runs (5 to 13 atoms): 25 to 63 s each on 8 vCPUs (AMD EPYC, Intel Xeon).", "single points of a molecule or a capped cluster in HSE06-D3(BJ), ωB97M-V, r²SCAN+rVV10, in a triple-zeta basis, in PySCF, 5 runs (22 atoms): 197 to 245 s each on 16 vCPUs (AMD EPYC, Intel Xeon)."]}